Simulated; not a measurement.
{"formula": "C17H8Br2O3", "space_group": "C2/c", "property": "refractive index and optical absorption", "method": {"name": "r²SCAN+rVV10 by independent particles, moved to HSE06's gap, without excitons, local fields, phonons or spin–orbit coupling", "program": "dft", "known_error": "In our tests on three crystals of molecules or rare-gas atoms the refractive index was 6 to 9% too high, partly because their relaxed cells are denser than the measured ones."}, "notes": ["Local fields, which are strong in a molecule or a molecular ion, would lower the index most along its bonds, and can halve the birefringence, though they hardly changed a carbonate's.", "The onsets rest on HSE06's gap, which is too narrow in such crystals, and leave out excitons, which lower a real edge and so take back much of that error, or reverse it. In our two tests, that gap lay 0.3 and 0.4 eV above the measured edge of absorption.", "The remaining notes are on the crystal's structure and ground state.", "In a crystal of molecules, the gap in r²SCAN+rVV10 was typically 35 to 45% narrower than by G₀W₀ in our tests."], "structure": {"cell": {"a": 29.562, "b": 6.203, "c": 7.726, "beta": 106.18}, "sites": [["C", "4e", 0, 0.0037, 0.25], ["C", "8f", 0.0368, 0.1158, 0.6989], ["C", "8f", 0.0534, 0.3228, 0.7234], ["C", "8f", 0.0947, 0.3265, 0.6621], ["C", "8f", 0.0995, 0.1166, 0.6014], ["C", "8f", 0.1295, 0.4798, 0.6626], ["C", "8f", 0.1363, 0.0512, 0.5361], ["C", "8f", 0.1673, 0.4115, 0.6044], ["C", "8f", 0.171, 0.2027, 0.5399], ["H", "8f", 0.0391, 0.4554, 0.7818], ["H", "8f", 0.1274, 0.3583, 0.2118], ["H", "8f", 0.1387, 0.1109, 0.9879], ["H", "8f", 0.2013, 0.1594, 0.4941], ["O", "4e", 0, 0.202, 0.25], ["O", "8f", 0.0645, 0.0117, 0.1237], ["Br", "8f", 0.2179, 0.3945, 0.1161]], "relaxed_in": "r²SCAN+rVV10", "starting_structure": "a measured one from the Crystallography Open Database"}, "values": {"refractive_index_at_long_wavelengths": 1.97, "electronic_permittivity": 3.89, "refractive_index_at_589_nm": 2.12, "refractive_index_at_589_nm_by_polarisation": {"at 29° from c": 1.61, "along b": 2.12, "at 13° from a": 2.52}, "birefringence_at_long_wavelengths": 0.68, "birefringence_at_589_nm": 0.911, "abbe_number": 6.7, "onset_of_direct_absorption_at_1_per_μm_eV": 3.05, "onset_above_band_gap_eV": 0.13, "onset_of_direct_absorption_at_10_per_μm_eV": 3.15, "direct_absorption_at_589_nm_per_μm": 0, "efficiency_of_an_ideal_solar_cell_0.5_μm_thick_by_direct_absorption_percent": 4.2}, "ground_state": {"method": "r²SCAN+rVV10", "program": "dft", "energy_above_hull_meV_per_atom": 304, "magnetic_order": "none"}, "notes_on_the_results": {"notes": ["Every transition is moved up by 0.64 eV, which makes the least direct gap 2.92 eV, as in HSE06. That is also its band gap.", "The transition across r²SCAN+rVV10's least direct gap, at Γ, is forbidden or nearly so: its Kane energy 2|p|²/m is under 0.01 eV. The first transition at that point whose mean Kane energy is 1 eV or more lies 0.19 eV higher.", "Some polarisation reaches 1 per μm at 3.01 eV, and at 3.27 eV all of them do, a spread of 0.26 eV. The first polarisation lies at 15° from a and the last at 28° from c, 87° apart.", "Up to 10 eV, the mean ε₂, smoothed by 0.1 eV, has peaks of 6.9 at 3.3 eV, 4.5 at 5.7 eV, 1.8 at 7.5 eV and 3.0 at 9.0 eV.", "Sunlight (AM1.5G) offers 2.3 mA/cm² above the band gap of 2.92 eV, of which a film 500 nm thick on a mirror, with no reflection at its front, absorbs 1.7. With only the radiative loss of a perfect absorber with that gap, a film's efficiency would be 4.2%."]}, "run_times": {"this_property": ["HSE06 single point with band energies (60 atoms, 15 k-points, bands at 5 k-points): 69 s on 32 vCPUs (Intel Xeon).", "r²SCAN+rVV10 single point with independent-particle optics (60 atoms, 25 k-points, 265 bands, k·p interpolation between the k-points): 62 s on 16 vCPUs (Intel Xeon).", "r²SCAN+rVV10 single point with independent-particle optics (60 atoms, 25 k-points, 1 k-point for the optics, 80 empty bands): 26 s on 16 vCPUs (Intel Xeon).", "Together these used 60 vCPU-minutes."]}}